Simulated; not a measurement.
{"formula": "Ba3YPtRuO9", "space_group": "C2/m", "property": "band gap and magnetic moments under pressure", "method": {"name": "r²SCAN, from cells of slightly less and more volume with the shape and atoms relaxed, at 0 K", "program": "dft", "known_error": "In our tests of r²SCAN on nine mostly stiff crystals without moments, the gap's dE/d ln V was on average 1.0 eV from the measured one and its dE/dP 7 meV per GPa, though a soft crystal's error per GPa can be many times that, and those tests say nothing of a magnet's slopes."}, "notes": ["The slopes leave out spin–orbit coupling, which can change them.", "The remaining notes are on the crystal's structure and ground state.", "With spin–orbit coupling a gap in r²SCAN is usually too narrow, so it needn't be nearer the real one than the gap without.", "The magnetic orders were compared without spin–orbit coupling, which is strong on Ru, and can change which is lowest.", "r²SCAN can choose the wrong magnetic order, or give one to a crystal that really has none."], "caution": "The crystal's structure or ground state is in some doubt; see the notes after the results.", "structure": {"cell": {"a": 10.204, "b": 5.895, "c": 14.769, "beta": 91.3}, "sites": [["Ba", "4i", 0.0027, 0, 0.242], ["Ba", "4i", 0.3303, 0, 0.3988], ["Ba", "4i", 0.3365, 0, 0.0847], ["Y", "2a", 0, 0, 0], ["Y", "2c", 0, 0, 0.5], ["Pt", "4i", 0.3282, 0, 0.8365], ["Ru", "4i", 0.3394, 0, 0.656], ["O", "4i", 0.1658, 0, 0.9079], ["O", "4i", 0.1904, 0, 0.5752], ["O", "4i", 0.4841, 0, 0.7517], ["O", "8j", 0.075, 0.2634, 0.4088], ["O", "8j", 0.096, 0.2622, 0.0834], ["O", "8j", 0.2424, 0.2746, 0.2592]], "relaxed_in": "r²SCAN", "starting_structure": "a calculated one from the Materials Project"}, "values": {"gap_slope_with_pressure_meV_per_GPa": null, "gap_slope_with_log_volume_eV": null, "least_direct_gap_slope_with_log_volume_eV": null, "log_moment_slope_with_log_volume": null, "hydrostatic_bulk_modulus_GPa": null}, "ground_state": {"method": "r²SCAN", "program": "dft", "energy_above_hull_meV_per_atom": 8, "band_gap_eV": 0.7, "band_gap_with_spin_orbit_eV": 0.56, "magnetic_order": "antiferromagnetic"}, "notes_on_the_results": {"notes": ["Under pressure the cell's shape doesn't follow smoothly, so the numbers that follow may be far off, and don't count as results. With 2% less and more volume (steps of 0.02 in ln V), and the shape and atoms relaxed, in the same magnetic order, the pressure changes by +2.49 and −2.27 GPa, which is a bulk modulus of 119 GPa. Each 1% of volume changes a by 0.35%, b by 0.35% and c by 0.30%, and the angles too. The r²SCAN gap changes by −12 meV when squeezed and by +17 meV when stretched, so dE/d ln V is 0.72 eV and dE/dP is −6.1 meV per GPa. The least direct gap changes by −11 meV when squeezed and by +16 meV when stretched, so its dE/d ln V is 0.67 eV and its dE/dP is −5.7 meV per GPa. The integral of the spin density's size, which is 0.20 μB per atom, changes by −0.17% when squeezed and by +0.16% when stretched, so d ln m/d ln V is 0.08.", "The remaining notes are on the crystal's structure and ground state.", "The crystal's relaxation began in space group P-3m1 with 30 atoms in the primitive cell, and didn't keep that symmetry.", "The ground state's band edges weren't searched for again with spin–orbit coupling, so its gap with that may be too wide.", "Without a U, the gap in r²SCAN of a compound with moments on an open d shell can be several times too narrow."]}, "run_times": {"this_property": ["r²SCAN relaxation in a fixed cell, 9 runs (60 atoms, 48 k-points, spin-polarised): from 1.7 min (3 steps) to 3.4 min (6 steps) on 16 vCPUs (AMD EPYC), summing to 23 min.", "r²SCAN single point with band energies, 3 runs (60 atoms, 48 k-points, spin-polarised): from 1.8 min to 2.1 min (both of those: bands at 38 k-points) on 16 vCPUs (AMD EPYC), summing to 5.9 min.", "Together these used 7.6 vCPU-hours."]}}